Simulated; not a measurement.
{"formula": "ThAu2Al2", "space_group": "P4/nmm", "property": "Bader charges", "method": {"name": "r²SCAN, with Bader's analysis of the density", "program": "our DFT code", "known_error": "In our tests on over 100 crystals, our DFT code's and VASP's mean charges of an element differed by 0.01 e in the median, and by about 0.3 e at most, in perchlorates, where our DFT code's match a calculation with all the electrons."}, "notes": ["Sites are numbered by element in the order of the structure's list, and are given only where an element's atoms differ by 0.05 e or more.", "A Bader charge is not an oxidation state: in a salt it's usually smaller, and in an alloy it also counts how the atoms share the space.", "Our own script averages the atoms' charges, and gives any maximum of the density on a bond between two like atoms of a non-metal or metalloid to those atoms.", "Electrons between the atoms, as in an electride, count as an atom's unless the density has a maximum there.", "The values leave out spin–orbit coupling."], "values": {"mean_charges_e": {"Th": 1.84, "Au": -2.58, "Al": 1.66}, "charges_of_unlike_sites_e": {"Au1": -2.0, "Au2": -3.17}, "mean_basin_volumes_Å3": {"Th": 23.4, "Au": 30.4, "Al": 8.2}}, "structure": {"origin_choice": 2, "cell": {"a": 4.398, "c": 10.406}, "sites": [["Th", "2c", 0.25, 0.25, 0.2474], ["Au", "2a", 0.75, 0.25, 0], ["Au", "2c", 0.25, 0.25, 0.6295], ["Al", "2b", 0.75, 0.25, 0.5], ["Al", "2c", 0.25, 0.25, 0.8694]], "relaxed_in": "r²SCAN", "starting_structure": "a calculated one from the Materials Project"}, "ground_state": {"method": "r²SCAN", "program": "our DFT code", "energy_above_hull_meV_per_atom": 0, "magnetic_order": "none"}, "run_times": {"this_property": ["Our DFT code, r²SCAN single point with Bader charges (10 atoms, 432 k-points): 31 s on 4 vCPUs (AMD EPYC)."]}}